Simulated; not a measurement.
{"formula": "Mg2AuGa", "space_group": "Fm-3m", "property": "optical response and colour of a metal", "method": {"name": "r²SCAN", "program": "dft", "known_error": "In our tests on 21 metals, its reflectance near 633 nm missed the measured one by 4 percentage points in the median, but by 19 to 28 in copper, TiN and AuAl₂, and in an earlier test by 38 in VN."}, "notes": ["The spectrum is that of independent particles, without local fields or spin–orbit coupling. The free electrons' damping isn't calculated, but taken as 0.1 eV. The transitions between bands are smeared by 0.1 eV, and their lifetimes, which would smooth peaks and dips, are left out.", "A reflectance is a flat surface's at normal incidence, and the colour is that of its mirror reflection in daylight. They and ε are means over polarisations. The film is free-standing and has that mean ε, and the sunlight is AM1.5G. The sphere is far smaller than the wavelength, and a value for a range is a mean over photon energy.", "r²SCAN puts the filled d bands of Au too high, so any transitions from them begin too low, in a true metal by some tenths of an eV.", "The lowest plasmon is taken as the first energy at which ε₁ rises through zero with an ε₂ under 2, or under 5 if that zero is sharp. The strongest peak of energy loss can lie far higher. Over 8 eV ε₁ often grazes zero, so the plasmon can be many eV wide, and another zero could have counted. Its energy hasn't been tested against measurement."], "values": {"unscreened_plasma_energy_of_free_electrons_eV": 8.86, "lowest_plasmon_eV": 12.25, "interband_onset_eV": null, "reflectance_percent": {"450 nm": 88, "550 nm": 91, "633 nm": 91, "650 nm": 92}, "permittivity_at_633_nm": {"ε1": -29, "ε2": 7.4}, "interband_ε2": {"0.5 eV": 70, "0.75 eV": 97, "1 eV": 54, "1.25 eV": 24, "1.5 eV": 14, "2 eV": 6.0, "3 eV": 2.0, "5 eV": 3.8}, "plasmonic_quality_−ε1/ε2_at_633_nm": 3.9, "colour_CIELAB": {"L*": 96, "a*": 0, "b*": 2, "C*": 2}, "sunlight_absorbed_by_an_opaque_piece_percent": 11, "daylight_through_a_10_nm_film_percent": 29, "absorption_of_a_small_sphere_in_water_um2_per_um3": {"400 to 700 nm": 11, "700 to 1350 nm": 0.85}, "mean_interband_ε2_from_800_to_2500_nm": 54}, "structure": {"cell": {"a": 6.59}, "sites": [["Mg", "8c", 0.25, 0.25, 0.25], ["Au", "4a", 0, 0, 0], ["Ga", "4b", 0.5, 0.5, 0.5]], "relaxed_in": "r²SCAN", "starting_structure": "a calculated one from the Alexandria database"}, "ground_state": {"method": "r²SCAN", "program": "dft", "energy_above_hull_meV_per_atom": 49, "magnetic_order": "none"}, "notes_on_the_results": {"notes": ["With the transitions between bands, the lowest plasmon lies at 12.25 eV, where the mean ε₁ rises through zero and ε₂, with the free electrons' part, is 0.83.", "Up to 8 eV, the mean ε₂ of the transitions between bands has local peaks of 100 at 0.7 eV and 8.6 at 3.8 eV. It is already over 1 at 0.3 eV, the lowest energy that is looked at, so no onset is given. A clear window, in which it stays under 1 just above the plasmon, is looked for only where the plasmon lies under 5 eV.", "Between 0.5 and 5 eV, a small sphere of it in water absorbs with its most prominent peak at 3.17 eV, where its cross-section for each volume is 89 μm² per μm³ and ε is −4.8 + 3.3i. By 5 eV that cross-section has risen further, to 138. The sphere's plasmon needs ε₁ near −3.5 and a small ε₂.", "The remaining notes are on the crystal's structure and ground state.", "Another structure of this formula, one from Alexandria in space group P2_1/m, lies 43 meV per atom below the crystal."]}, "run_times": {"this_property": ["r²SCAN single point with independent-particle optics (4 atoms, 1,024 k-points, 49 bands, k·p interpolation between the k-points): 20 s on 4 vCPUs (Intel Xeon)."]}}